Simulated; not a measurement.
{"formula": "CsAgPtBr6", "space_group": "P312", "property": "refractive index and optical absorption", "method": {"name": "r²SCAN+rVV10 by independent particles, moved to HSE06's gap, without excitons, local fields, phonons or spin–orbit coupling", "program": "dft", "known_error": "In our tests on 54 crystals with direct gaps over 1.2 eV, it missed the refractive index measured below the gap by 3% on average, while Abbe numbers were about a quarter too high, and absorption near the edge was often only half the measured."}, "notes": ["If p, d or f levels of Pt form a band edge, spin–orbit coupling mixes them, which can brighten a weak or forbidden transition, though not one that parity forbids.", "The onsets share the error of HSE06's gap. In our tests on nine compounds of Pd, Pt or Ir without moments, none an oxide, fluoride or chloride, HSE06 missed the measured gap by 0.3 eV on average, either way.", "Coordinates of k are in the reciprocal axes of the conventional cell.", "The remaining notes are on the crystal's structure and ground state.", "r²SCAN+rVV10 puts Cu's and Ag's filled d levels too high, so such a compound's gap is typically 1 to 2 eV too narrow, and can close."], "structure": {"cell": {"a": 6.97, "c": 7.847}, "sites": [["Cs", "1a", 0, 0, 0], ["Ag", "1d", "1/3", "2/3", 0.5], ["Pt", "1f", "2/3", "1/3", 0.5], ["Br", "6l", 0.382, 0.0386, 0.6837]], "relaxed_in": "r²SCAN+rVV10", "starting_structure": "a calculated one from the Alexandria database"}, "values": {"refractive_index_at_long_wavelengths": 2.0, "electronic_permittivity": 3.99, "refractive_index_at_589_nm": 2.25, "refractive_index_at_589_nm_by_polarisation": {"across c": 2.32, "along c": 2.1}, "birefringence_at_long_wavelengths": 0.067, "birefringence_at_589_nm": 0.213, "abbe_number": null, "onset_of_direct_absorption_at_1_per_μm_eV": 2.21, "onset_above_band_gap_eV": 0.07, "onset_of_direct_absorption_at_10_per_μm_eV": 2.31, "direct_absorption_at_589_nm_per_μm": 0, "efficiency_of_an_ideal_solar_cell_0.5_μm_thick_by_direct_absorption_percent": 11.2}, "ground_state": {"method": "r²SCAN+rVV10", "program": "dft", "energy_above_hull_meV_per_atom": 106, "magnetic_order": "none"}, "notes_on_the_results": {"notes": ["Every transition is moved up by 0.95 eV, which makes the least direct gap 2.17 eV, as in HSE06. The band gap in HSE06 is 2.14 eV, and without phonons nothing is absorbed between the two.", "The transition across r²SCAN+rVV10's least direct gap, at a point near k = (0.33, 0.33, 0.03), is forbidden or nearly so: its Kane energy 2|p|²/m is under 0.01 eV. No transition at that point up to 3.0 eV higher has a mean Kane energy of 1 eV.", "The polarisations' onsets lie close together: their spread, from where one reaches 1 per μm to where all do, is 0.03 eV.", "Up to 9 eV, the mean ε₂, smoothed by 0.1 eV, has 6 peaks, of which the lowest in energy and the most prominent are 1.8 at 2.4 eV, 6.5 at 4.0 eV, 2.8 at 4.9 eV and 8.4 at 5.8 eV.", "The mean index doesn't rise from 656 nm to 486, where it is 2.14 and 1.87, so it has no Abbe number.", "Sunlight (AM1.5G) offers 11.7 mA/cm² above the band gap of 2.14 eV, of which a film 500 nm thick on a mirror, with no reflection at its front, absorbs 6.7. With only the radiative loss of a perfect absorber with that gap, a film's efficiency would be 11.2%."]}, "run_times": {"this_property": ["HSE06 single point with band energies (9 atoms, 4×4×4 k-mesh, bands at 4 k-points): 98 s on 16 vCPUs (Intel Xeon).", "r²SCAN+rVV10 single point with independent-particle optics (9 atoms, 4×4×4 k-mesh, 106 bands, k·p interpolation between the k-points): 52 s on 4 vCPUs (Intel Xeon).", "r²SCAN+rVV10 single point with independent-particle optics (9 atoms, 4×4×4 k-mesh, 1 k-point for the optics, 21 empty bands): 59 s on 4 vCPUs (Intel Xeon).", "Together these used 34 vCPU-minutes."]}}